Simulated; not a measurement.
{"series": "A molecule parts over two of the surface's atoms (the proton's relay: none; the surface: GaAs(100)-(2×2), ending in As dimers with one H each; the atoms to which its halves are drawn: Ga and AsH)", "what_changes": "the etchant", "about": "These values are gathered from the members' own records, and the series may have further members that aren't given here. A pair of members is compared in the methods that have both. The methods disagree on it if two put it in opposite orders, each by more than any stated margin, and it's otherwise too close to tell if one is within that margin. Signs are counted likewise. A percentage is null where the mean size is within the margin. Agreement between methods doesn't show that they're right.", "quantities": [{"quantity": "the barrier from the lowest earlier minimum on the surface to the saddle, in eV", "methods_and_checks": ["Plane-wave PAW DFT on slabs in the DFT code, with no zero-point terms. A learned potential proposed the structures, r²SCAN+rVV10 converged them, and any other method is a single point on those. This sort of step hasn't been checked against measurements. Where 17 saddles from the same search were set against experiments, mostly for small molecules on silicon and metals, r²SCAN+rVV10's energy from the gas was off by 0.38 eV on average (70% of their mean size), and too low in 16. RPBE has no dispersion term, so can put a state that dispersion binds, as it does a large adsorbed molecule, far too high. The methods' agreement is therefore also counted without it."], "members": [{"member": "HBr", "r²SCAN+rVV10": 0.73, "HSE06-D3(BJ)": 0.83, "rev-vdW-DF2": 0.62, "RPBE": 0.73, "ωB97M-V": 0.93}, {"member": "HCl", "r²SCAN+rVV10": 0.89, "HSE06-D3(BJ)": 1.01, "rev-vdW-DF2": 0.78, "RPBE": 0.9, "ωB97M-V": 1.11}, {"member": "HF", "r²SCAN+rVV10": 0.87, "HSE06-D3(BJ)": 1.05, "rev-vdW-DF2": 0.86, "RPBE": 0.98, "ωB97M-V": 1.01}, {"member": "HI", "r²SCAN+rVV10": 0.64, "HSE06-D3(BJ)": 0.71, "rev-vdW-DF2": 0.52, "RPBE": 0.62, "ωB97M-V": 0.83}], "agreement": {"margin": 0.03, "all methods but RPBE": {"on_each_member's_sign": {"agree": 4, "disagree": 0}, "on_each_pair's_order": {"agree": 5, "disagree": 1}}, "all methods": {"on_each_member's_sign": {"agree": 4, "disagree": 0}, "on_each_pair's_order": {"agree": 5, "disagree": 1}}, "HSE06-D3(BJ) against r²SCAN+rVV10": {"on_each_member's_sign": {"agree": 4, "disagree": 0}, "on_each_pair's_order": {"agree": 5, "disagree": 0, "too_close_to_tell": 1}, "mean_difference": 0.117, "mean_absolute_difference_as_percent_of_the_mean_size": 15.0, "mean_absolute_difference_in_changes_between_members_as_percent_of_their_mean_size": 39.3}, "rev-vdW-DF2 against r²SCAN+rVV10": {"on_each_member's_sign": {"agree": 4, "disagree": 0}, "on_each_pair's_order": {"agree": 5, "disagree": 0, "too_close_to_tell": 1}, "mean_difference": -0.0875, "mean_absolute_difference_as_percent_of_the_mean_size": 11.2, "mean_absolute_difference_in_changes_between_members_as_percent_of_their_mean_size": 37.1}, "ωB97M-V against r²SCAN+rVV10": {"on_each_member's_sign": {"agree": 4, "disagree": 0}, "on_each_pair's_order": {"agree": 5, "disagree": 0, "too_close_to_tell": 1}, "mean_difference": 0.188, "mean_absolute_difference_as_percent_of_the_mean_size": 24.0, "mean_absolute_difference_in_changes_between_members_as_percent_of_their_mean_size": 28.1}, "RPBE against r²SCAN+rVV10": {"on_each_member's_sign": {"agree": 4, "disagree": 0}, "on_each_pair's_order": {"agree": 5, "disagree": 0, "too_close_to_tell": 1}, "mean_difference": 0.025, "mean_absolute_difference_as_percent_of_the_mean_size": 4.5, "mean_absolute_difference_in_changes_between_members_as_percent_of_their_mean_size": 44.9}}}, {"quantity": "the largest rise on the whole way from the reactants to the products, any desorption included, in eV", "methods_and_checks": ["Plane-wave PAW DFT on slabs in the DFT code, with no zero-point terms. A learned potential proposed the structures, r²SCAN+rVV10 converged them, and any other method is a single point on those. This sort of step hasn't been checked against measurements. Where 17 saddles from the same search were set against experiments, mostly for small molecules on silicon and metals, r²SCAN+rVV10's energy from the gas was off by 0.38 eV on average (70% of their mean size), and too low in 16. RPBE has no dispersion term, so can put a state that dispersion binds, as it does a large adsorbed molecule, far too high. The methods' agreement is therefore also counted without it."], "members": [{"member": "HBr", "r²SCAN+rVV10": 0.73, "HSE06-D3(BJ)": 0.83, "rev-vdW-DF2": 0.62, "RPBE": 0.82, "ωB97M-V": 0.93}, {"member": "HCl", "r²SCAN+rVV10": 0.89, "HSE06-D3(BJ)": 1.01, "rev-vdW-DF2": 0.78, "RPBE": 0.97, "ωB97M-V": 1.11}, {"member": "HF", "r²SCAN+rVV10": 0.87, "HSE06-D3(BJ)": 1.05, "rev-vdW-DF2": 0.86, "RPBE": 0.98, "ωB97M-V": 1.01}, {"member": "HI", "r²SCAN+rVV10": 0.64, "HSE06-D3(BJ)": 0.71, "rev-vdW-DF2": 0.52, "RPBE": 0.75, "ωB97M-V": 0.83}], "agreement": {"margin": 0.03, "all methods but RPBE": {"on_each_member's_sign": {"agree": 4, "disagree": 0}, "on_each_pair's_order": {"agree": 5, "disagree": 1}}, "all methods": {"on_each_member's_sign": {"agree": 4, "disagree": 0}, "on_each_pair's_order": {"agree": 5, "disagree": 1}}, "HSE06-D3(BJ) against r²SCAN+rVV10": {"on_each_member's_sign": {"agree": 4, "disagree": 0}, "on_each_pair's_order": {"agree": 5, "disagree": 0, "too_close_to_tell": 1}, "mean_difference": 0.117, "mean_absolute_difference_as_percent_of_the_mean_size": 15.0, "mean_absolute_difference_in_changes_between_members_as_percent_of_their_mean_size": 39.3}, "rev-vdW-DF2 against r²SCAN+rVV10": {"on_each_member's_sign": {"agree": 4, "disagree": 0}, "on_each_pair's_order": {"agree": 5, "disagree": 0, "too_close_to_tell": 1}, "mean_difference": -0.0875, "mean_absolute_difference_as_percent_of_the_mean_size": 11.2, "mean_absolute_difference_in_changes_between_members_as_percent_of_their_mean_size": 37.1}, "ωB97M-V against r²SCAN+rVV10": {"on_each_member's_sign": {"agree": 4, "disagree": 0}, "on_each_pair's_order": {"agree": 5, "disagree": 0, "too_close_to_tell": 1}, "mean_difference": 0.188, "mean_absolute_difference_as_percent_of_the_mean_size": 24.0, "mean_absolute_difference_in_changes_between_members_as_percent_of_their_mean_size": 28.1}, "RPBE against r²SCAN+rVV10": {"on_each_member's_sign": {"agree": 4, "disagree": 0}, "on_each_pair's_order": {"agree": 5, "disagree": 0, "too_close_to_tell": 1}, "mean_difference": 0.0975, "mean_absolute_difference_as_percent_of_the_mean_size": 12.5, "mean_absolute_difference_in_changes_between_members_as_percent_of_their_mean_size": 12.4}}}, {"quantity": "the saddle's energy from the gas, in eV", "methods_and_checks": ["Plane-wave PAW DFT on slabs in the DFT code, with no zero-point terms. A learned potential proposed the structures, r²SCAN+rVV10 converged them, and any other method is a single point on those. This sort of step hasn't been checked against measurements. Where 17 saddles from the same search were set against experiments, mostly for small molecules on silicon and metals, r²SCAN+rVV10's energy from the gas was off by 0.38 eV on average (70% of their mean size), and too low in 16. RPBE has no dispersion term, so can put a state that dispersion binds, as it does a large adsorbed molecule, far too high. The methods' agreement is therefore also counted without it."], "members": [{"member": "HBr", "r²SCAN+rVV10": 0.37, "HSE06-D3(BJ)": 0.37, "rev-vdW-DF2": 0.3, "RPBE": 0.82, "ωB97M-V": 0.6}, {"member": "HCl", "r²SCAN+rVV10": 0.56, "HSE06-D3(BJ)": 0.63, "rev-vdW-DF2": 0.5, "RPBE": 0.97, "ωB97M-V": 0.78}, {"member": "HF", "r²SCAN+rVV10": 0.55, "HSE06-D3(BJ)": 0.77, "rev-vdW-DF2": 0.6, "RPBE": 0.92, "ωB97M-V": 0.72}, {"member": "HI", "r²SCAN+rVV10": 0.25, "HSE06-D3(BJ)": 0.17, "rev-vdW-DF2": 0.19, "RPBE": 0.75, "ωB97M-V": 0.52}], "agreement": {"margin": 0.03, "all methods but RPBE": {"on_each_member's_sign": {"agree": 4, "disagree": 0}, "on_each_pair's_order": {"agree": 5, "disagree": 1}}, "all methods": {"on_each_member's_sign": {"agree": 4, "disagree": 0}, "on_each_pair's_order": {"agree": 5, "disagree": 1}}, "HSE06-D3(BJ) against r²SCAN+rVV10": {"on_each_member's_sign": {"agree": 4, "disagree": 0}, "on_each_pair's_order": {"agree": 5, "disagree": 0, "too_close_to_tell": 1}, "mean_difference": 0.0525, "mean_absolute_difference_as_percent_of_the_mean_size": 21.4, "mean_absolute_difference_in_changes_between_members_as_percent_of_their_mean_size": 87.4}, "rev-vdW-DF2 against r²SCAN+rVV10": {"on_each_member's_sign": {"agree": 4, "disagree": 0}, "on_each_pair's_order": {"agree": 5, "disagree": 0, "too_close_to_tell": 1}, "mean_difference": -0.035, "mean_absolute_difference_as_percent_of_the_mean_size": 13.9, "mean_absolute_difference_in_changes_between_members_as_percent_of_their_mean_size": 32.4}, "ωB97M-V against r²SCAN+rVV10": {"on_each_member's_sign": {"agree": 4, "disagree": 0}, "on_each_pair's_order": {"agree": 5, "disagree": 0, "too_close_to_tell": 1}, "mean_difference": 0.222, "mean_absolute_difference_as_percent_of_the_mean_size": 51.4, "mean_absolute_difference_in_changes_between_members_as_percent_of_their_mean_size": 27.9}, "RPBE against r²SCAN+rVV10": {"on_each_member's_sign": {"agree": 4, "disagree": 0}, "on_each_pair's_order": {"agree": 5, "disagree": 0, "too_close_to_tell": 1}, "mean_difference": 0.432, "mean_absolute_difference_as_percent_of_the_mean_size": 100.0, "mean_absolute_difference_in_changes_between_members_as_percent_of_their_mean_size": 38.7}}}, {"quantity": "the adsorption energy, in eV", "methods_and_checks": ["Plane-wave PAW DFT on slabs in the DFT code, with no zero-point terms. A learned potential proposed the structures, r²SCAN+rVV10 converged them, and any other method is a single point on those. This sort of step hasn't been checked against measurements. Where 17 saddles from the same search were set against experiments, mostly for small molecules on silicon and metals, r²SCAN+rVV10's energy from the gas was off by 0.38 eV on average (70% of their mean size), and too low in 16. RPBE has no dispersion term, so can put a state that dispersion binds, as it does a large adsorbed molecule, far too high. The methods' agreement is therefore also counted without it."], "members": [{"member": "HBr", "r²SCAN+rVV10": -0.37, "HSE06-D3(BJ)": -0.46, "rev-vdW-DF2": -0.32, "RPBE": 0.09, "ωB97M-V": -0.33}, {"member": "HCl", "r²SCAN+rVV10": -0.33, "HSE06-D3(BJ)": -0.38, "rev-vdW-DF2": -0.28, "RPBE": 0.06, "ωB97M-V": -0.32}, {"member": "HF", "r²SCAN+rVV10": -0.32, "HSE06-D3(BJ)": -0.28, "rev-vdW-DF2": -0.26, "RPBE": -0.06, "ωB97M-V": -0.29}, {"member": "HI", "HSE06-D3(BJ)": -0.54, "rev-vdW-DF2": -0.33, "RPBE": 0.14, "ωB97M-V": -0.3}]}, {"quantity": "the reaction energy, in eV", "methods_and_checks": ["Plane-wave PAW DFT on slabs in the DFT code, with no zero-point terms. A learned potential proposed the structures, r²SCAN+rVV10 converged them, and any other method is a single point on those. This sort of step hasn't been checked against measurements. Where 17 saddles from the same search were set against experiments, mostly for small molecules on silicon and metals, r²SCAN+rVV10's energy from the gas was off by 0.38 eV on average (70% of their mean size), and too low in 16. RPBE has no dispersion term, so can put a state that dispersion binds, as it does a large adsorbed molecule, far too high. The methods' agreement is therefore also counted without it."], "members": [{"member": "HBr", "note": "Its path ends as Br (on 2 Ga) + *AsH–H.", "r²SCAN+rVV10": -0.87, "HSE06-D3(BJ)": -0.84, "rev-vdW-DF2": -0.86, "RPBE": -0.5, "ωB97M-V": -0.91}, {"member": "HCl", "note": "Its path ends as Cl (on 2 Ga) + *AsH–H.", "r²SCAN+rVV10": -0.68, "HSE06-D3(BJ)": -0.57, "rev-vdW-DF2": -0.69, "RPBE": -0.37, "ωB97M-V": -0.71}, {"member": "HF", "note": "Its path ends as F (on 2 Ga) + *AsH–H.", "r²SCAN+rVV10": -0.25, "HSE06-D3(BJ)": 0.08, "rev-vdW-DF2": -0.27, "RPBE": -0.09, "ωB97M-V": -0.23}, {"member": "HI", "note": "Its path ends as I (on 2 Ga) + *AsH–H.", "r²SCAN+rVV10": -0.94, "HSE06-D3(BJ)": -1.04, "rev-vdW-DF2": -0.93, "RPBE": -0.49, "ωB97M-V": -0.99}], "agreement": {"margin": 0.03, "all methods but RPBE": {"on_each_member's_sign": {"agree": 3, "disagree": 1}, "on_each_pair's_order": {"agree": 6, "disagree": 0}}, "all methods": {"on_each_member's_sign": {"agree": 3, "disagree": 1}, "on_each_pair's_order": {"agree": 5, "disagree": 0, "too_close_to_tell": 1}}, "HSE06-D3(BJ) against r²SCAN+rVV10": {"on_each_member's_sign": {"agree": 3, "disagree": 1}, "on_each_pair's_order": {"agree": 6, "disagree": 0}, "mean_difference": 0.0925, "mean_absolute_difference_as_percent_of_the_mean_size": 20.8, "mean_absolute_difference_in_changes_between_members_as_percent_of_their_mean_size": 60.6}, "rev-vdW-DF2 against r²SCAN+rVV10": {"on_each_member's_sign": {"agree": 4, "disagree": 0}, "on_each_pair's_order": {"agree": 6, "disagree": 0}, "mean_difference": -0.0025, "mean_absolute_difference_as_percent_of_the_mean_size": 1.8, "mean_absolute_difference_in_changes_between_members_as_percent_of_their_mean_size": 4.9}, "ωB97M-V against r²SCAN+rVV10": {"on_each_member's_sign": {"agree": 4, "disagree": 0}, "on_each_pair's_order": {"agree": 6, "disagree": 0}, "mean_difference": -0.025, "mean_absolute_difference_as_percent_of_the_mean_size": 5.1, "mean_absolute_difference_in_changes_between_members_as_percent_of_their_mean_size": 9.7}, "RPBE against r²SCAN+rVV10": {"on_each_member's_sign": {"agree": 4, "disagree": 0}, "on_each_pair's_order": {"agree": 5, "disagree": 0, "too_close_to_tell": 1}, "mean_difference": 0.323, "mean_absolute_difference_as_percent_of_the_mean_size": 47.1, "mean_absolute_difference_in_changes_between_members_as_percent_of_their_mean_size": 41.2}}}]}